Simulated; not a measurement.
{"formula": "Hf3Zn3N", "space_group": "Fd-3m", "property": "dilute substitutional solute", "of": {"solute": "Mn"}, "method": {"name": "r²SCAN supercell, relaxed in a fixed cell and corrected for its strain", "program": "dft", "known_error": "In pure non-magnetic metals, plain r²SCAN missed 22 measured heats of solution by 0.13 eV on average and up to 0.5, 32 changes of volume by 0.6 Å³ and up to 3.8, with transition metals' the worst, and 18 bindings with a vacancy by 0.07 eV and up to 0.2, and all three heats at saturation were 0.3 to 0.7 eV too high; no compound was checked."}, "notes": ["One atom of Mn took the place of one of Zn or Hf or N in a supercell of 56 atoms that repeats every 8.4 Å, and the atoms were relaxed in the fixed cell. Each of four unlike sites was calculated.", "An element's sites are numbered in the order in which the structure lists them.", "The values leave out spin–orbit coupling."], "caution": "Some of these results are doubtful; see the notes after them.", "values": {"replaces": "Zn", "site": ["Zn", "32e", 0.2065, 0.2065, 0.2065], "heat_of_solution_from_its_element_eV": -0.16, "chemical_potential_of_the_replaced_atom_for_that_heat_from_its_element_eV": -0.34, "heat_of_solution_at_saturation_eV": -0.05, "change_of_volume_Å3_per_solute_atom": 1.4, "solute_moment_μB": 3.4}, "structure": {"origin_choice": 2, "cell": {"a": 11.941}, "sites": [["Hf", "48f", 0.4385, 0.125, 0.125], ["Zn", "16c", 0, 0, 0], ["Zn", "32e", 0.2065, 0.2065, 0.2065], ["N", "16d", 0.5, 0.5, 0.5]], "relaxed_in": "r²SCAN", "starting_structure": "a calculated one from the Materials Project"}, "ground_state": {"method": "r²SCAN", "program": "dft", "energy_above_hull_meV_per_atom": 0, "magnetic_order": "none"}, "notes_on_the_results": {"notes": ["Its heat of solution on Zn2 is −0.16 eV, counted from antiferromagnetic δ-Mn (space group Im-3m, lower in r²SCAN than its usual form), so dissolving it gives off heat. That is for the growth of the host that favours the solute most, with a chemical potential, counted from the element at 0 K, of −0.34 eV for Zn, in equilibrium with solid Hf₃ZnN from the Materials Project. The heat would be −0.04 eV on Zn1, 0.54 eV on Hf and 2.08 eV on N, in the growth that favours each. So those differences needn't be site preferences. The Mn prefers the site of Zn2 to that of Hf by 1.26 eV where the host is grown poorest in Zn, the site of Zn2 to that of Hf by 0.45 eV where it is poorest in Hf, and the site of Zn2 to that of Hf by 1.25 eV where it is poorest in N. At saturation the heat on Zn2 is −0.05 eV, with chemical potentials, counted from the elements at 0 K, of −0.10 eV for Mn and −0.33 eV for Zn, in equilibrium with solid HfMn₂ from the Materials Project and solid Hf₃N₂ from the Materials Project. With little or no cost even then, it may dissolve far beyond the dilute limit, or form a compound that isn't listed.", "With the Mn on Zn2, relaxing moves the nearest atoms: 6 Zn by 0.01 Å outwards; 3 Hf by 0.03 Å inwards. The Mn ends 0.02 Å off the site, and as nearest neighbours has 6 Zn at 2.59 to 2.77 Å and 6 Hf at 2.80 to 3.06 Å. By the cell's stress and the host's bulk modulus, each atom of Mn would swell the crystal by 1.4 Å³, or 9% of a mean atom's volume. The Mn has a moment of 3.40 μB. A real solute's may fluctuate or be screened, which this calculation can't show, and its size and heat depend on it. The cell has a net moment of 2.81 μB, along the solute's.", "On Zn1 the Mn would change the volume by +2.0 Å³, has a moment of 3.51 μB, and has 6 Zn at 2.58 Å and 6 Hf at 3.07 Å. On Hf it would change the volume by −4.1 Å³, has a moment of 3.51 μB, and has 2 N at 2.18 Å. On N it would change the volume by +13.2 Å³, ends 0.52 Å off the site, has next to no moment, and has 6 Hf at 2.33 to 2.54 Å.", "No site between the atoms was calculated. Each cell was relaxed again after the Mn had been pushed 0.3 Å off its place, so that no symmetry could hold it. That lowered the cell's energy by 0.27 eV for the lone Mn on N, and the results above are for that form. A lower form may still have been missed. Zero-point motion and the entropy of vibrations are left out."]}, "run_times": {"this_property": ["Choice of a supercell: 2 s on 16 vCPUs (AMD EPYC).", "r²SCAN single point, 13 runs: from 18 s (28 atoms, 400 k-points) to 12 min (56 atoms, 200 k-points, spin-polarised) on 16 vCPUs (AMD EPYC), summing to 50 min.", "r²SCAN relaxation in a fixed cell, 20 runs (56 atoms, 25 k-points): from 30 s (3 steps) to 5.8 min (spin-polarised, 6 steps) on 16 vCPUs (AMD EPYC), summing to 49 min.", "Together these used 26 vCPU-hours.", "Its runs, timed or not, include those on the perfect crystal, but not any shared ones behind its elements' energies and its competing phases."]}}